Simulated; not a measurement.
{"property": "adsorption energy", "adsorbate": "RuCp2", "adsorbate_name": "bis(cyclopentadienyl)ruthenium", "adsorbate_formula": "C10H10Ru", "surface": "bare tetragonal SrTiO₃(001), SrO-ended", "series": ["Adsorption of RuCp2 on bare TiO₂ and SrTiO₃, changing the form and face"], "definition": "The energy of the slab with one adsorbate, less those of the relaxed clean slab and the free adsorbate, so that a negative one means binding. It has no zero-point, thermal or spin–orbit term.", "method": "Plane-wave PAW DFT, with a dipole correction and Gaussian smearing of 0.01 eV, extrapolated to none. r²SCAN+rVV10 relaxed the slabs at a cutoff of 570 eV with a shifted 2×2 mesh. rev-vdW-DF2, RPBE-D3, HSE06-D3 and ωB97M-V are self-consistent single points on those structures, at 510 eV (570 for ωB97M-V). D3 is the dftd3 library's, with zero damping for RPBE and Becke–Johnson damping for HSE06. The free adsorbate is in a box, at Γ, relaxed from a conformer that the learned potential OrbMol chose. The DFT code's cutoffs are the middle of a smooth edge, and its single points have its search for lower electronic states. The slab's runs have no spin, and that with the adsorbate was tested for a magnetic state.", "slab": "The slab was cut from the bulk crystal, with 5 planes, of which the lowest 2 are held. Its back is bare and relaxed. Its cell has 24 Sr, 56 O and 16 Ti, and one adsorbate on one side, which is 0.83 per nm².", "search": "The learned potential PET-MAD with D3 and another learned potential proposed poses from 240 starts and 48 further moves. DFT took a few steps in 14 trials, and went on to relax 2. The search was for the whole molecule, and didn't look for its reactions, whose products may lie much lower. A further search with PET-MAD, from 80 more starts, let the molecule's ligands slip on its metal, and DFT's trials include its best whole poses. Starts were put in contact, so a barrier may lie between the gas and a structure here.", "known_errors": "Against 25 measured energies of small molecules on bare MgO, TiO₂ and ZnO, r²SCAN+rVV10 passed our check. It missed them by 0.12 eV on average (20% of their mean), always binding too strongly, and changes between like cases by 0.08 eV (23%). The other methods' errors in the energies were 9% in rev-vdW-DF2, 17% in RPBE-D3, 24% in HSE06-D3 and 19% in ωB97M-V. None of those adsorbates had Ru, so this case counts as unchecked. In 76 adsorptions of molecules on silicon and, less often, its oxide and nitride, mostly weak ones, the mean differences from our values corrected to CCSD(T) were 8% (0.05 eV) for r²SCAN+rVV10, 10% for rev-vdW-DF2, 12% for ωB97M-V, 15% for RPBE-D3 and 17% for HSE06-D3. In 70 random cases, two searches that were at least as thorough as this one differed by over 0.05 eV in five (by up to 1.2 eV, or about 50%), and in a sixth only one of them found a minimum with the molecule whole. So a lower structure is missed in a few per cent or more. In 25 cases, 1.3 to 2 times the area moved the energy by 0.02 eV on average (1%), and 0.19 at most. In 27 cases on nine crystalline faces, a slab half as thick again moved it by 0.01 eV on average (1%) and 0.08 at most, but on rutile TiO₂(110) the thickness moved it by up to 0.3 eV (12%).", "notes": ["This slab is the plain cut of the crystal's low-temperature form, and leaves out any reconstruction of the real face."], "adsorption_energy_eV": {"r²SCAN+rVV10": -1.0, "rev-vdW-DF2": -0.86, "RPBE-D3": -1.21, "HSE06-D3": -1.35, "ωB97M-V": -1.03}, "agreement": "The 5 functionals agree on the sign. They span 0.49 eV, or 49% of r²SCAN+rVV10's value.", "log10_of_the_desorption_rate_per_s": {"about": "Only an estimate, which takes the binding energy for the barrier. Its prefactor of 1e16 per second is assumed, and could be off by two or three powers of ten. Each 0.1 eV of error in the energy is about another, and r²SCAN+rVV10 mostly binds too strongly, so the true rate is probably higher, and may lie outside the range. A reaction may come first.", "150 °C": {"r²SCAN+rVV10": 4, "range_over_the_functionals": [0, 6]}, "300 °C": {"r²SCAN+rVV10": 7, "range_over_the_functionals": [4, 8]}}, "in_r²SCAN+rVV10": {"geometry": {"about": "A bond here is a distance within 0.4 Å of the sum of two covalent radii, or 0.3 Å with H, and a partial one within about 0.7 Å.", "binding": "Its Ru is near enough to the surface's Sr for a long or partial bond.", "bonds_to_the_surface": {"adsorbate Ru (which had bonds to 10 C) to surface Sr (which had bonds to 8 O)": {"ang": [3.9], "bond_index_ICOBI": [null]}}, "height_of_its_lowest_C_over_the_outermost_O_and_Sr_ang": 2.92, "its_most_changed_bonds_free_and_adsorbed_ang": {"Ru–C": [[2.177, 2.196], [2.177, 2.196], [2.177, 2.196], [2.177, 2.196]], "C–H": [[1.079, 1.091], [1.079, 1.09], [1.079, 1.09], [1.079, 1.09]]}, "largest_move_in_the_slab_but_for_H_ang": {"Sr": 0.07}, "shortest_distance_to_its_periodic_images_ang": 5.43}, "parts_of_the_energy_eV": {"straining_the_slab": 0.03, "straining_the_adsorbate": 0.03, "between_its_periodic_images_without_the_slab": -0.01, "joining_the_two_in_those_shapes": -1.05}, "rVV10's_term_within_the_whole_eV": -0.44, "bader_charges_e": {"net_on_the_adsorbate's_atoms": -0.1, "at_its_closest_bonds_before_and_after": {"adsorbate Ru (which had bonds to 10 C)": [0.67, 0.64], "surface Sr (which had bonds to 8 O)": [1.61, 1.61]}}, "dipole_of_the_free_adsorbate_debye": 0.0, "shift_of_the_vacuum_level_on_adsorption_eV": 0.08, "other_relaxed_structures": [{"binding": "1 of its C is bonded to 1 Sr of the surface.", "closest_bonds": ["adsorbate C (which had bonds to 2 C, 1 H and 1 Ru) to surface Sr (which had bonds to 8 O), 3.10 Å"], "energy_from_the_same_zero_eV": -0.61}], "structure": {"about": "In Å, from the slab's nearest atom, with z along the outward normal.", "cell_ang": [[11.005, 0.0, 0.0], [0.0, 11.005, 0.0], [0.0, 0.0, 29.0]], "adsorbate": ["Ru -0.03 -2.78 3.78", "C -1.85 -1.97 2.85", "C -0.83 -0.96 2.83", "C -0.46 -0.68 4.19", "C -1.25 -1.51 5.04", "C -2.11 -2.30 4.22", "H -2.34 -2.39 1.97", "H -0.42 -0.49 1.94", "H 0.28 0.03 4.51", "H -1.21 -1.53 6.12", "H -2.83 -3.03 4.57", "C 0.76 -4.60 2.85", "C 0.41 -4.87 4.21", "C 1.20 -4.03 5.05", "C 2.05 -3.25 4.21", "C 1.79 -3.60 2.85", "H 0.35 -5.08 1.96", "H -0.33 -5.58 4.54", "H 1.17 -4.00 6.13", "H 2.77 -2.52 4.55", "H 2.27 -3.18 1.97"], "nearest_atoms_of_the_slab": ["O 0.00 0.00 0.00", "O -0.06 -5.58 0.00", "O 2.75 -2.76 0.00", "O -2.83 -2.82 0.00", "Sr -0.03 -2.79 -0.12", "Sr -2.81 -0.02 -0.18", "Sr 2.73 -5.56 -0.18", "Sr 2.72 -0.04 -0.19", "Sr -2.79 -5.55 -0.18", "Sr -0.03 2.71 -0.19", "Sr 5.47 -2.79 -0.19"]}}, "orbital_levels_from_the_vacuum_eV": {"about": "A thin slab's edges differ from a thick crystal's, and may be those of either face. An empty level within 1.2 eV of the vacuum is left out.", "r²SCAN+rVV10": {"clean_slab_over_the_whole_zone": {"highest_filled": -4.12, "lowest_empty": -1.72}, "free_adsorbate": {"highest_filled": -4.82}, "clean_slab_on_the_mesh": {"highest_filled": -4.13, "lowest_empty": -1.39}, "with_the_adsorbate_on_the_mesh": {"highest_filled": -4.21, "lowest_empty": -1.46, "shares_of_those_on_the_adsorbate": [0.01, 0.0]}}, "HSE06": {"clean_slab_over_the_whole_zone": {"highest_filled": -4.76, "lowest_empty": -1.23}, "free_adsorbate": {"highest_filled": -5.63}, "with_the_adsorbate_on_the_mesh": {"highest_filled": -4.88, "shares_of_those_on_the_adsorbate": [0.0]}}}, "runs_below": "They are those on the slab with its adsorbate, and any that ran out of memory. The references' had like inputs, and are left out with their warnings. The first steps were stopped after six on purpose, which the DFT code can call a failure.", "run_times": ["relaxations with a learned potential, and not DFT (117 atoms): 38 s on one shared H100.", "search for poses with the learned potential PET-MAD-S 1.6.0 and D3, 2 runs (117 atoms): 1,322 to 1,588 s each on 16 vCPUs (AMD EPYC, Intel Xeon).", "r²SCAN+rVV10 first steps from several poses in the DFT code, 4 runs (117 atoms): 651 to 2,269 s each on 8 vCPUs (AMD EPYC, Intel Xeon).", "r²SCAN+rVV10 relaxation, 2 runs (117 atoms): 323 to 720 s each on 8 vCPUs (AMD EPYC, Intel Xeon).", "r²SCAN+rVV10 single point, 2 runs (117 atoms): 631 to 984 s each on 16 vCPUs (Intel Xeon).", "rev-vdW-DF2 and RPBE single points (117 atoms): 129 s on 8 vCPUs (AMD EPYC).", "run in the DFT code that needed more memory, 2 runs: 1,363 to 1,702 s each on 8 vCPUs (Intel Xeon).", "HSE06 single point (117 atoms): 904 s on 16 vCPUs (AMD EPYC).", "ωB97M-V single point (117 atoms): 10,866 s on 16 vCPUs (Intel Xeon)."]}